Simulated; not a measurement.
{"material": "amorphous AlTaO₄ on Ge₇Sn", "family": "amorphous insulators on silicon, germanium and other cubic channels", "design": {"channel": "Ge7Sn", "host": "Al", "guest": "Ta", "share": 0.5, "nitrogen": 0}, "what": "one cell of amorphous AlTaO₄", "formula": "Al18Ta18O72", "method": "Quenched from the melt with the learned potential PET-MAD, which also gave the vibrations, and relaxed with its cell in r²SCAN (our DFT code). The gap with vibrations is from one snapshot, so its difference from the gap at rest is noisy. A gap is at Γ. It passes over one filled level for every 20 anions, and up to as many empty ones that are spread over fewer than ten atoms. The optical permittivity is from r²SCAN in VASP.", "check_against_measurements": {"summary": "This method failed its check, against internal photoemission from one group on 12 channels and photoemission from seven groups on silicon. Between channels, a change in the insulator's conduction edge over the channel's valence edge was 0.68 eV off (root mean square), where 0.5 was allowed and predicting no change gives 0.70. A change of insulator was 0.69 eV off for electrons, against 0.64, and 0.87 for holes, against 0.92. Without silica, both were about twice as far off as predicting no change. Against internal photoemission, the conduction edges of insulators other than silica lay 0.5 eV too low on silicon, on average, and 0.5 eV too high on germanium. Barriers for holes were 0.7 eV too high on average, and Al₂O₃'s and HfO₂'s on silicon 0.9 to 2.3 eV too high. Nine of the alloy channels weren't compared, SiGe among them. The channel's gap, which the barrier for electrons subtracts, is unchecked, as are the density, the permittivity and the bonds.", "properties": {}}, "caveats": ["By our own rule, a cell is partly crystallised if its cations' strongest Bragg peak is over half a perfect crystal's. Glassy ones have 0.15 to 0.4 of it, and some lie between.", "The hybrid's gaps of these glasses can miss those of real films by about 2 eV either way. Silica's is 9.9 eV against a measured 8.9 (Afanas'ev and Stesmans, 2000)."], "quench_ps": 14.1, "partly_crystallised": false, "density_g_cm3": 5.511, "optical_permittivity_zz": 3.371, "gap_ev": {"r2scan": 3.947, "hse06": 5.092, "dielectric_dependent_pbe0": 6.317, "dielectric_dependent_pbe0_with_vibrations": 6.122}, "cations": {"Al": {"anions_around": 4.556, "median_bond_angstrom": 1.811}, "Ta": {"anions_around": 5.778, "median_bond_angstrom": 1.979}}, "largest_force_left_ev_angstrom": 0.009, "structure_from_learned_potential": {"lattice_angstrom": [[11.368, 0.0, 0.0], [0.0, 11.368, 0.0], [0.0, 0.0, 11.368]], "sites_fractional": [["Al", 0.2329, 0.3849, 0.2428], ["O", 0.0892, 0.3075, 0.7207], ["O", 0.154, 0.1205, 0.8933], ["Al", 0.7855, 0.6353, 0.7388], ["O", 0.2635, 0.9836, 0.6894], ["O", 0.9653, 0.4193, 0.4448], ["O", 0.5838, 0.1002, 0.0261], ["Ta", 0.0706, 0.2685, 0.8876], ["O", 0.7435, 0.1583, 0.6186], ["O", 0.7457, 0.0424, 0.1476], ["O", 0.9684, 0.1963, 0.5121], ["O", 0.6506, 0.8191, 0.4512], ["O", 0.0231, 0.3944, 0.9955], ["O", 0.5205, 0.2012, 0.7037], ["Ta", 0.6009, 0.1207, 0.5312], ["Al", 0.5186, 0.3609, 0.7025], ["Ta", 0.2783, 0.9532, 0.4994], ["O", 0.3093, 0.2765, 0.3291], ["Al", 0.7602, 0.848, 0.8274], ["Ta", 0.3325, 0.2414, 0.4865], ["O", 0.5502, 0.6432, 0.5484], ["Al", 0.7095, 0.0132, 0.9843], ["Ta", 0.8416, 0.1105, 0.7389], ["O", 0.6206, 0.4198, 0.6011], ["O", 0.4473, 0.0505, 0.8427], ["O", 0.8084, 0.3162, 0.024], ["O", 0.5072, 0.254, 0.4535], ["Ta", 0.0482, 0.7534, 0.8443], ["O", 0.8213, 0.7869, 0.2081], ["O", 0.4016, 0.8431, 0.5248], ["O", 0.8324, 0.9516, 0.7364], ["O", 0.5189, 0.9137, 0.1919], ["Al", 0.4785, 0.8998, 0.8751], ["Al", 0.7571, 0.5156, 0.2362], ["O", 0.9933, 0.7345, 0.0292], ["Ta", 0.9453, 0.3171, 0.1362], ["O", 0.0783, 0.7784, 0.689], ["O", 0.2178, 0.3729, 0.8809], ["O", 0.0168, 0.1811, 0.0466], ["Ta", 0.887, 0.2764, 0.4004], ["Al", 0.0827, 0.0298, 0.0254], ["O", 0.7258, 0.2473, 0.4243], ["Al", 0.3835, 0.096, 0.7083], ["Ta", 0.5789, 0.0643, 0.2008], ["Ta", 0.1153, 0.4934, 0.4773], ["Ta", 0.7938, 0.8052, 0.3777], ["O", 0.0287, 0.0794, 0.6904], ["Al", 0.0393, 0.7772, 0.5394], ["O", 0.3855, 0.3737, 0.5872], ["O", 0.8776, 0.7363, 0.8146], ["Ta", 0.0302, 0.5682, 0.036], ["Ta", 0.5483, 0.8076, 0.6045], ["Al", 0.5504, 0.1761, 0.8839], ["O", 0.0684, 0.9225, 0.8917], ["Ta", 0.7082, 0.4265, 0.9613], ["O", 0.6327, 0.4588, 0.3497], ["O", 0.9194, 0.2316, 0.8321], ["O", 0.4414, 0.2676, 0.9696], ["O", 0.683, 0.7526, 0.7188], ["O", 0.1789, 0.3256, 0.5279], ["O", 0.3209, 0.3663, 0.117], ["O", 0.4145, 0.0869, 0.5439], ["O", 0.9274, 0.1805, 0.2624], ["O", 0.1857, 0.5195, 0.6341], ["O", 0.6292, 0.8997, 0.9026], ["O", 0.8252, 0.9054, 0.9684], ["O", 0.2041, 0.115, 0.4939], ["O", 0.3953, 0.556, 0.9884], ["O", 0.6121, 0.3408, 0.8549], ["O", 0.7679, 0.5333, 0.8553], ["Ta", 0.669, 0.5433, 0.5027], ["O", 0.2089, 0.7264, 0.9028], ["O", 0.5569, 0.2516, 0.2104], ["O", 0.8414, 0.9657, 0.3584], ["O", 0.7193, 0.1159, 0.8587], ["O", 0.2775, 0.2096, 0.6861], ["O", 0.6672, 0.5016, 0.1024], ["O", 0.0372, 0.5825, 0.8704], ["O", 0.8936, 0.7894, 0.5047], ["O", 0.4017, 0.4228, 0.7917], ["O", 0.3058, 0.7607, 0.1791], ["O", 0.0732, 0.6466, 0.4701], ["O", 0.3079, 0.9572, 0.333], ["O", 0.2138, 0.9845, 0.0924], ["O", 0.4634, 0.8199, 0.7447], ["O", 0.7674, 0.619, 0.3588], ["Al", 0.6022, 0.3104, 0.3448], ["Al", 0.1005, 0.1915, 0.5974], ["O", 0.8267, 0.3708, 0.257], ["O", 0.083, 0.3552, 0.2166], ["O", 0.2176, 0.4936, 0.3521], ["O", 0.1377, 0.8804, 0.487], ["Al", 0.3589, 0.4039, 0.9527], ["O", 0.7986, 0.573, 0.6003], ["Al", 0.422, 0.2463, 0.1232], ["Al", 0.8963, 0.8395, 0.088], ["Ta", 0.3113, 0.6903, 0.0252], ["Al", 0.8802, 0.0341, 0.2306], ["O", 0.3998, 0.8366, 0.9948], ["O", 0.1805, 0.5807, 0.0944], ["O", 0.9795, 0.9657, 0.1322], ["O", 0.9034, 0.5227, 0.1353], ["Al", 0.1365, 0.0106, 0.777], ["O", 0.4056, 0.0986, 0.1672], ["O", 0.6038, 0.0647, 0.3699], ["Ta", 0.2527, 0.3847, 0.7045], ["Ta", 0.3416, 0.9264, 0.1741], ["O", 0.5985, 0.9748, 0.6048]]}, "structure_after_r2scan": {"lattice_angstrom": [[11.605, -0.149, -0.061], [-0.149, 11.677, -0.137], [-0.061, -0.137, 10.888]], "sites_fractional": [["Al", 0.2323, 0.3828, 0.2515], ["O", 0.1043, 0.2986, 0.7144], ["O", 0.1477, 0.1203, 0.8946], ["Al", 0.7781, 0.6382, 0.7408], ["O", 0.2607, 0.9803, 0.6885], ["O", 0.9722, 0.4156, 0.4684], ["O", 0.6034, 0.1164, 0.0117], ["Ta", 0.0728, 0.2695, 0.8878], ["O", 0.735, 0.1455, 0.6261], ["O", 0.7447, 0.0435, 0.1488], ["O", 0.9564, 0.1928, 0.5277], ["O", 0.6529, 0.8156, 0.4586], ["O", 0.0284, 0.3977, 0.0011], ["O", 0.5154, 0.1975, 0.7117], ["Ta", 0.5949, 0.11, 0.5414], ["Al", 0.518, 0.356, 0.7024], ["Ta", 0.278, 0.947, 0.4928], ["O", 0.3183, 0.2658, 0.312], ["Al", 0.7582, 0.8538, 0.8142], ["Ta", 0.3341, 0.2299, 0.4831], ["O", 0.5366, 0.6405, 0.5412], ["Al", 0.7203, 0.0168, 0.9801], ["Ta", 0.8621, 0.0999, 0.7231], ["O", 0.6118, 0.4262, 0.6025], ["O", 0.4355, 0.0516, 0.8515], ["O", 0.8184, 0.3204, 0.0223], ["O", 0.5065, 0.2419, 0.4603], ["Ta", 0.0423, 0.7556, 0.8415], ["O", 0.82, 0.7873, 0.2063], ["O", 0.3954, 0.8388, 0.5172], ["O", 0.8321, 0.9455, 0.7101], ["O", 0.5204, 0.9285, 0.1808], ["Al", 0.4794, 0.9064, 0.8737], ["Al", 0.7609, 0.5129, 0.2372], ["O", 0.993, 0.7377, 0.0323], ["Ta", 0.9489, 0.317, 0.1402], ["O", 0.0811, 0.7847, 0.683], ["O", 0.2209, 0.3724, 0.8849], ["O", 0.0185, 0.1854, 0.0522], ["Ta", 0.8848, 0.2834, 0.4137], ["Al", 0.0791, 0.0349, 0.0284], ["O", 0.7288, 0.2637, 0.438], ["Al", 0.3765, 0.091, 0.7099], ["Ta", 0.5808, 0.0757, 0.1931], ["Ta", 0.1234, 0.4895, 0.4827], ["Ta", 0.7932, 0.807, 0.3782], ["O", 0.0372, 0.071, 0.6829], ["Al", 0.0471, 0.7704, 0.5265], ["O", 0.3878, 0.365, 0.5832], ["O", 0.8765, 0.741, 0.805], ["Ta", 0.0237, 0.573, 0.0357], ["Ta", 0.5381, 0.8005, 0.5998], ["Al", 0.5247, 0.1854, 0.8937], ["O", 0.0636, 0.9228, 0.8927], ["Ta", 0.7141, 0.4211, 0.9582], ["O", 0.6335, 0.4527, 0.3479], ["O", 0.933, 0.2434, 0.8138], ["O", 0.4322, 0.2724, 0.9841], ["O", 0.6757, 0.7486, 0.7207], ["O", 0.1848, 0.3157, 0.5151], ["O", 0.3186, 0.3778, 0.1235], ["O", 0.4092, 0.0794, 0.5433], ["O", 0.9188, 0.1847, 0.269], ["O", 0.1949, 0.5106, 0.6413], ["O", 0.6293, 0.9217, 0.8839], ["O", 0.8151, 0.8929, 0.9671], ["O", 0.2031, 0.1085, 0.4859], ["O", 0.3839, 0.563, 0.9919], ["O", 0.6096, 0.3323, 0.8595], ["O", 0.7645, 0.5341, 0.8552], ["Ta", 0.6589, 0.5477, 0.4998], ["O", 0.2015, 0.7305, 0.9004], ["O", 0.5526, 0.2512, 0.2187], ["O", 0.8401, 0.9648, 0.3667], ["O", 0.7929, 0.1017, 0.8741], ["O", 0.2843, 0.2057, 0.6825], ["O", 0.6678, 0.4899, 0.1028], ["O", 0.0267, 0.5877, 0.8639], ["O", 0.9036, 0.7794, 0.494], ["O", 0.4068, 0.4158, 0.798], ["O", 0.3003, 0.7737, 0.1809], ["O", 0.0806, 0.6364, 0.47], ["O", 0.3203, 0.968, 0.3277], ["O", 0.209, 0.9902, 0.0941], ["O", 0.4588, 0.8149, 0.7468], ["O", 0.7541, 0.6222, 0.3561], ["Al", 0.6028, 0.3088, 0.3599], ["Al", 0.1021, 0.186, 0.588], ["O", 0.8382, 0.3775, 0.2653], ["O", 0.0827, 0.3584, 0.2328], ["O", 0.235, 0.4904, 0.3632], ["O", 0.1419, 0.8703, 0.4659], ["Al", 0.3587, 0.4085, 0.9628], ["O", 0.7898, 0.5758, 0.5966], ["Al", 0.4076, 0.2533, 0.1477], ["Al", 0.8966, 0.8409, 0.0859], ["Ta", 0.3025, 0.6937, 0.0259], ["Al", 0.8752, 0.0382, 0.2373], ["O", 0.3939, 0.8443, 0.9923], ["O", 0.1727, 0.5924, 0.0955], ["O", 0.9721, 0.9725, 0.1328], ["O", 0.8984, 0.5334, 0.1371], ["Al", 0.1365, 0.0057, 0.7776], ["O", 0.4112, 0.1006, 0.1492], ["O", 0.6133, 0.0704, 0.3701], ["Ta", 0.26, 0.3764, 0.7048], ["Ta", 0.344, 0.9339, 0.1586], ["O", 0.5834, 0.9679, 0.6099]]}, "run_times": ["r²SCAN and HSE06 on the channel's crystal in our DFT code (8 atoms): 55 s on 16 vCPUs (Intel Xeon).", "melt, quench and vibrations of the glass with PET-MAD, 6 runs (108 atoms): 1,697 to 1,790 s each on 4 vCPUs (AMD EPYC).", "r²SCAN relaxation of the glass in our DFT code, 6 runs (108 atoms): 125 to 575 s each on 16 vCPUs (AMD EPYC).", "levels of the glass in our DFT code, once with HSE06 and twice with dielectric-dependent PBE0, 6 runs (108 atoms): 189 to 618 s each on 16 vCPUs (AMD EPYC, Intel Xeon).", "melt and quench of the insulator on the channel with PET-MAD, 10 runs (242 atoms): 576 to 2,138 s each on 16 vCPUs (AMD EPYC, Intel Xeon).", "r²SCAN relaxation of the stack in our DFT code, 10 runs (242 atoms): 226 to 485 s each on 16 vCPUs (AMD EPYC, Intel Xeon)."]}